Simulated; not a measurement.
{"formula": "Al2WO6", "space_group": "P-31m", "property": "infrared spectrum", "method": {"name": "r²SCAN, from the harmonic vibrations at Γ and the Born charges", "program": "dft", "known_error": "In our tests of r²SCAN on 200 measured infrared and Raman lines of 41 crystals, half of the frequencies were within 1.6% and nine in ten within 7%, soft ones worst, but no intensity was compared with a measurement."}, "notes": ["By symmetry, the optical modes are 2A1g + 4Eg, seen in Raman spectra alone; 3A2u + 4Eu, seen in infrared spectra alone; and A1u + 2A2g, seen in neither.", "Only a few kinds of bond are examined in naming a mode's motion, so it may also stretch others.", "The lines are at their harmonic, transverse frequencies. Stability away from Γ wasn't calculated. Intensities are areas, averaged over directions and for a mole of the formula as it's written. A relative one has the largest as 100, and is null where symmetry forbids the line. Brackets give the direction of the field that is absorbed. Only the main shares of the kinetic energy are given.", "The values leave out spin–orbit coupling.", "The remaining notes are on the crystal's structure and ground state.", "The gap in r²SCAN is typically 20 to 30% too narrow, by our tests."], "caution": "Some of these results are doubtful; see the notes after them.", "values": {"infrared_active_lines": 7, "strongest_line_cm-1": 397, "its_intensity_km_per_mol": 2993, "total_intensity_km_per_mol": 13174, "highest_polar_longitudinal_frequency_cm-1": 859, "lines": [{"frequency_cm-1": 263, "symmetry": "A2u (∥ c)", "relative_intensity": 81, "raman_active": false, "kinetic_energy": "O 69%, W 30%"}, {"frequency_cm-1": 273, "symmetry": "A2g", "relative_intensity": null, "raman_active": false, "kinetic_energy": "Al 86%"}, {"frequency_cm-1": 306, "symmetry": "Eu (⊥ c)", "relative_intensity": 49, "raman_active": false, "kinetic_energy": "O 48%, W 42%"}, {"frequency_cm-1": 360, "symmetry": "Eg", "relative_intensity": null, "raman_active": true, "kinetic_energy": "O 92%"}, {"frequency_cm-1": 397, "symmetry": "Eu (⊥ c)", "relative_intensity": 100, "raman_active": false, "kinetic_energy": "Al 54%, O 45%"}, {"frequency_cm-1": 430, "symmetry": "A2u (∥ c)", "relative_intensity": 74, "raman_active": false, "kinetic_energy": "Al 71%, O 19%", "motion": "stretches Al–O"}, {"frequency_cm-1": 476, "symmetry": "Eg", "relative_intensity": null, "raman_active": true, "kinetic_energy": "O 65%, Al 35%"}, {"frequency_cm-1": 507, "symmetry": "Eu (⊥ c)", "relative_intensity": 94, "raman_active": false, "kinetic_energy": "O 84%, Al 16%", "motion": "stretches Al–O"}, {"frequency_cm-1": 507, "symmetry": "A2g", "relative_intensity": null, "raman_active": false, "kinetic_energy": "O 86%", "motion": "stretches Al–O"}, {"frequency_cm-1": 527, "symmetry": "Eg", "relative_intensity": null, "raman_active": true, "kinetic_energy": "Al 57%, O 43%", "motion": "stretches Al–O"}, {"frequency_cm-1": 539, "symmetry": "A1g", "relative_intensity": null, "raman_active": true, "kinetic_energy": "O 100%"}, {"frequency_cm-1": 548, "symmetry": "Eu (⊥ c)", "relative_intensity": 24, "raman_active": false, "kinetic_energy": "O 95%", "motion": "stretches Al–O and W–O"}, {"frequency_cm-1": 553, "symmetry": "A2u (∥ c)", "relative_intensity": 17, "raman_active": false, "kinetic_energy": "O 83%", "motion": "stretches W–O"}, {"frequency_cm-1": 580, "symmetry": "A1u", "relative_intensity": null, "raman_active": false, "kinetic_energy": "O 100%", "motion": "stretches Al–O"}, {"frequency_cm-1": 704, "symmetry": "Eg", "relative_intensity": null, "raman_active": true, "kinetic_energy": "O 99%", "motion": "stretches W–O"}, {"frequency_cm-1": 879, "symmetry": "A1g", "relative_intensity": null, "raman_active": true, "kinetic_energy": "O 100%", "motion": "stretches W–O and Al–O"}]}, "structure": {"cell": {"a": 4.755, "c": 4.274}, "sites": [["Al", "2c", "1/3", "2/3", 0], ["W", "1b", 0, 0, 0.5], ["O", "6k", 0.331, 0, 0.2405]], "relaxed_in": "r²SCAN", "starting_structure": "a calculated one, made by putting other elements into a structure from the Materials Project or the Crystallography Open Database and relaxing it with the learned potential PET-OMat"}, "ground_state": {"method": "r²SCAN", "program": "dft", "energy_above_hull_meV_per_atom": 35, "magnetic_order": "none"}, "notes_on_the_results": {"notes": ["The second strongest line, at 507 cm⁻¹, is 94% as strong as the strongest, so a small error could make them change places.", "The Born charges, as means over directions and each element's atoms, are 3.85 for Al, 7.24 for W and −2.49 for O. A line's dipole needn't follow from the mean Born charges, since their principal values run from −4.53 to −1.39 for O.", "The remaining notes are on the crystal's structure and ground state.", "Another structure of this formula, one from Alexandria in space group P4_2/mnm, lies 22 meV per atom below the crystal."]}, "run_times": {"this_property": ["r²SCAN DFPT Γ-point phonons, permittivity and Born charges with their ground state (9 atoms, 150 k-points, further k-points of its own for the field's response): 38 s on 4 vCPUs (Intel Xeon 6975P-C)."]}}